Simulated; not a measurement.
{"formula": "AuAlTe2", "space_group": "Ibam", "property": "self-trapping of a carrier as a small polaron", "of": {"carrier": "electron"}, "method": {"name": "r²SCAN+rVV10 supercell at one k-point, searched from several distortions in PBEsol, with the carrier's self-interaction avoided by taking its energy from an orbital of the distorted, neutral cell and its forces from a run with a twentieth of it", "program": "VASP 6.6.1, with our DFT code for the permittivities", "known_error": "In 34 cases in oxides and halides, of which only three were free holes, it agreed with measurement on whether a carrier traps itself."}, "notes": ["A starting distortion around a single atom was calculated for Al and Au, and for no other element.", "The values leave out spin–orbit coupling.", "The remaining notes are on the crystal's structure and ground state.", "Without spin–orbit coupling, a narrow gap in r²SCAN+rVV10 of a compound of Sb, Te, Hg or Tl can be too wide as well as too narrow."], "caution": "The crystal's structure or ground state is in some doubt; see the notes after the results.", "structure": {"cell": {"a": 7.119, "b": 9.928, "c": 6.623}, "sites": [["Au", "4c", 0, 0, 0], ["Al", "4b", 0.5, 0, 0.25], ["Te", "8j", 0.2004, 0.3496, 0]], "relaxed_in": "r²SCAN+rVV10", "starting_structure": "a calculated one from the Open Quantum Materials Database"}, "values": {"trapping_energy_eV": 0.0}, "ground_state": {"method": "r²SCAN+rVV10", "program": "our DFT code", "energy_above_hull_meV_per_atom": 7, "magnetic_order": "none"}, "notes_on_the_results": {"notes": ["The supercell has 48 atoms, and its images lie 11.9 Å apart. In that cell, at one mean-value k-point, away from Γ, VASP relaxed three starting distortions with PBEsol, in which none bound the electron, and then the likeliest of them with r²SCAN+rVV10. In r²SCAN+rVV10, at that k-point, the undistorted cell's lowest empty orbital is 43% on Te, 38% on Al and 19% on Au, counting only what lies within spheres about the atoms, which would miss much of it if it is s-like.", "No self-trapped electron was found. From the likeliest starting structure it spread too far to count as localised in both functionals, even when the forces that it exerts on the atoms were artificially increased. So the trapping energy is given as 0. A large polaron, wider than the cell, isn't ruled out.", "The remaining notes are on the crystal's structure and ground state.", "Learned potentials relaxed some other structures of this formula and put them higher, and DFT didn't calculate them, so one may still be lower."]}, "run_times": {"this_property": ["Our DFT code, r²SCAN single point, 2 runs (8 atoms): 8 s (48 k-points) and 13 s (192 k-points) on 4 vCPUs (AMD EPYC).", "Our DFT code, r²SCAN single point with band energies, 2 runs (8 atoms, 48 k-points): 8 s (bands at 4 k-points) and 14 s (bands at 70 k-points) on 4 vCPUs (AMD EPYC).", "Our DFT code, r²SCAN DFPT Γ-point phonons, permittivity and Born charges with their ground state (8 atoms, 5×5×5 k-mesh, 7×7×7 k-mesh for the density and further k-points of its own for the field's response): 79 s on 16 vCPUs (AMD EPYC)."]}}